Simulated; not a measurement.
{"formula": "KSn2Se4", "space_group": "Cm", "property": "effective masses", "method": {"name": "r²SCAN+rVV10 without spin–orbit coupling or phonons, as the bare bands' conductivity masses, averaged over each edge's carriers at 300 K", "program": "The DFT code and BoltzTraP2 26.3.1", "known_error": "We have no test on bands as narrow as its holes', whose masses depend strongly on the functional, and whose real carriers often hop as small polarons, while in our tests the electrons' masses of 12 semiconductors were 8% off HSE06's."}, "notes": ["A carrier's mass is the harmonic mean over directions.", "The distance to the next band is the least at one k-point, among the states within 0.1 eV of the edge.", "Coordinates of k are in the reciprocal axes of the conventional cell.", "The remaining notes are on the crystal's structure and ground state.", "The gap in r²SCAN+rVV10 is typically 20 to 30% too narrow, by our tests."], "values": {"electron_mass_mₑ": 0.71, "electron_masses_by_direction_mₑ": {"at 2° from the normal to the ab plane": 0.57, "along b": 0.75, "at 2° from a": 0.86}, "electron_density_of_states_mass_mₑ": 0.88, "effective_density_of_conduction_states_at_300_K_per_cm3": 2.1e+19, "conduction_bottom_at": "Γ", "distance_to_the_next_conduction_band_eV": 0.52, "hole_mass_mₑ": 3.0, "hole_masses_by_direction_mₑ": {"at 18° from [101]": 1.6, "along b": 5.4, "at 10° from [10−1]": 6.1}, "hole_density_of_states_mass_mₑ": 5.0, "effective_density_of_valence_states_at_300_K_per_cm3": 2.8e+20, "valence_top_at": "near k = (0.45, 0.96, −0.42)", "distance_to_the_next_valence_band_eV": 0.25}, "structure": {"cell": {"a": 6.473, "b": 18.947, "c": 7.422, "beta": 96.8}, "sites": [["K", "4b", 0, 0.1549, 0], ["Sn", "2a", 0.4033, 0, 0.5864], ["Sn", "2a", 0.5083, 0, 0.0933], ["Sn", "4b", 0.4863, 0.189, 0.4058], ["Se", "2a", 0.1772, 0, 0.8365], ["Se", "2a", 0.1845, 0, 0.2864], ["Se", "4b", 0.0077, 0.3351, 0.0803], ["Se", "4b", 0.1175, 0.1879, 0.5032], ["Se", "4b", 0.1801, 0.4025, 0.6148]], "relaxed_in": "r²SCAN+rVV10", "starting_structure": "a calculated one from the Materials Project"}, "ground_state": {"method": "r²SCAN+rVV10", "program": "dft", "energy_above_hull_meV_per_atom": 17, "magnetic_order": "none"}, "run_times": {"this_property": ["r²SCAN+rVV10 single point with band energies, 6 runs (14 atoms, 24 k-points): from 18 s (bands at 38 k-points) to 76 s (bands at 320 k-points) on 16 vCPUs (AMD EPYC), summing to 5.2 min.", "r²SCAN+rVV10 single point with band energies (14 atoms, 24 k-points, bands at 1 k-point): 24 s on 4 vCPUs (AMD EPYC).", "BoltzTraP2, band interpolation and Boltzmann transport (14 atoms, 4 bands, 759 irreducible k-points): 14 s on 4 vCPUs (Intel Xeon).", "Together these used 87 vCPU-minutes."]}}